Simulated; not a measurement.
{"property": "adsorption energy", "adsorbate": "AlMe3", "adsorbate_name": "trimethylaluminium", "adsorbate_formula": "C3H9Al", "surface": "bare Cu(111)", "series": ["Adsorption of the methylaluminium chlorides on bare Cu(111), changing the number of Cl", "Adsorption of compounds of Al on bare Cu(111), changing the ligands", "Adsorption of the compounds MMe3 on bare Cu(111), changing the central atom M", "Adsorption of AlMe3 on the close-packed faces of bare metals, changing the metal", "Adsorption of AlMe3 on bare Cu, changing the face", "Adsorption of AlMe3 on the metals, nitrides and oxides that meet in selective deposition, changing the surface"], "definition": "The energy of the slab with one adsorbate, less those of the relaxed clean slab and the free adsorbate, so that a negative one means binding. It has no zero-point, thermal or spin–orbit term.", "method": "Plane-wave PAW DFT, with a dipole correction and Gaussian smearing of 0.2 eV, extrapolated to none. r²SCAN+rVV10 relaxed the slabs at a cutoff of 570 eV with a shifted 2×2 mesh, and their energies are single points with a shifted 4×4 mesh. rev-vdW-DF2 and vdW-DF2 each relaxed the lowest structure and its references again, with no search of its own (so a looser form may be lower in it) and with the slab scaled to its own lattice, at 510 eV (570 for vdW-DF2). The free adsorbate is in a box, at Γ with 0.01 eV of smearing, relaxed from a conformer that the learned potential OrbMol chose. The DFT code's cutoffs are the middle of a smooth edge, and its single points have its search for lower electronic states. The slab's runs have no spin.", "slab": "The slab was cut from the bulk crystal, with 4 atomic layers. The lowest 2 are held at the bulk's places. Its cell has 64 Cu, and one adsorbate on one side, which is 1.14 per nm².", "search": "The learned potential PET-MAD with D3 and another learned potential proposed poses from 240 starts and 72 further moves. DFT took a few steps in 10 trials, and went on to relax 5. The search was for the whole molecule, and didn't look for its reactions, whose products may lie much lower. Starts were put in contact, so a barrier may lie between the gas and a structure here.", "known_errors": "Against 16 measured energies of NH₃ and small organic molecules on Cu, Ag, Au and Pt, r²SCAN+rVV10 failed our check. It missed them by 0.22 eV on average (31% of their mean), always binding too strongly, and changes between like cases by 0.22 eV (42%). The other methods' errors in the energies were 11% in rev-vdW-DF2, 34% in vdW-DF2 and 55% in RPBE (4 cases). None of those adsorbates had Al. Against the RPA on its own structures, on Cu, Ru, Mo and TiN, r²SCAN+rVV10 bound molecules more strongly by 0.42 eV on average (44%, in 38 cases), and atoms and radicals by 0.45 eV (12%, in 17). rev-vdW-DF2 did so by 21% and 13%. In 70 random cases, two searches that were at least as thorough as this one differed by over 0.05 eV in five (by up to 1.2 eV, or about 50%), and in a sixth only one of them found a minimum with the molecule whole. So a lower structure is missed in a few per cent or more. In 25 cases, 1.3 to 2 times the area moved the energy by 0.02 eV on average (1%), and 0.19 at most. On ten metallic faces two more held layers moved CO's and O's energies by 0.06 eV on average (2%), and by 0.13 at most.", "notes": ["The energies count from a single molecule, but its vapour can be largely dimers or larger clusters, from which it would bind less strongly."], "adsorption_energy_eV": {"r²SCAN+rVV10": -1.1, "rev-vdW-DF2": -0.78, "vdW-DF2": -0.45}, "agreement": "The 3 functionals agree on the sign. They span 0.65 eV, or 59% of r²SCAN+rVV10's value.", "the_same_from_half_of_Al2Me6_eV": {"r²SCAN+rVV10": -0.54, "rev-vdW-DF2": -0.34, "vdW-DF2": -0.23}, "log10_of_the_desorption_rate_per_s": {"about": "Only an estimate, which takes the binding energy for the barrier. Its prefactor of 1e16 per second is assumed, and could be off by two or three powers of ten. Each 0.1 eV of error in the energy is about another, and r²SCAN+rVV10 mostly binds too strongly, so the true rate is probably higher, and may lie outside the range. A reaction may come first.", "150 °C": {"r²SCAN+rVV10": 3, "range_over_the_functionals": [3, 11]}, "300 °C": {"r²SCAN+rVV10": 6, "range_over_the_functionals": [6, 12]}}, "in_r²SCAN+rVV10": {"geometry": {"about": "A bond here is a distance within 0.4 Å of the sum of two covalent radii, or 0.3 Å with H.", "binding": "Its Al is bonded to 3 Cu of the surface; 1 of its C is bonded to 1 Cu of the surface.", "bonds_to_the_surface": {"adsorbate Al (which had bonds to 3 C) to surface Cu": {"ang": [2.52, 2.6, 2.62], "bond_index_ICOBI": [0.2, 0.23, 0.22]}, "adsorbate C (which had bonds to 1 Al and 3 H) to surface Cu": {"ang": [2.18], "bond_index_ICOBI": [0.17]}}, "height_of_its_lowest_Al_over_the_outermost_Cu_ang": 2.19, "its_most_changed_bonds_free_and_adsorbed_ang": {"Al–C": [[1.953, 2.124], [1.953, 1.981], [1.953, 1.979]], "C–H": [[1.095, 1.111], [1.092, 1.099], [1.095, 1.1], [1.095, 1.092]]}, "angles_free_and_adsorbed_deg": {"at its bonded Al": [[120.0, 120.0, 120.0], [106.9, 107.3, 116.2]]}, "largest_move_in_the_slab_but_for_H_ang": {"Cu": 0.24}, "shortest_distance_to_its_periodic_images_ang": 4.86}, "parts_of_the_energy_eV": {"straining_the_slab": 0.13, "straining_the_adsorbate": 1.05, "between_its_periodic_images_without_the_slab": -0.01, "joining_the_two_in_those_shapes": -2.27}, "rVV10's_term_within_the_whole_eV": -0.48, "bader_charges_e": {"warning": "Some basins in these runs were ill defined or lay off the nuclei, so these charges are less sure than usual.", "net_on_the_adsorbate's_atoms": 0.19, "at_its_closest_bonds_before_and_after": {"adsorbate Al (which had bonds to 3 C)": [2.35, 2.28], "adsorbate C (which had bonds to 1 Al and 3 H)": [-0.75, -0.62], "surface Cu": [-0.03, 0.02]}}, "dipole_of_the_free_adsorbate_debye": 0.0, "work_function_clean_and_covered_eV": [4.93, 4.52], "d_band_centre_of_the_clean_site_from_the_fermi_level_eV": {"Cu": -2.6}, "other_relaxed_structures": [{"binding": "Its Al is bonded to 3 Cu of the surface, in a hollow with an atom of the next layer beneath it.", "closest_bonds": ["adsorbate Al (which had bonds to 3 C) to surface Cu, 2.64 Å", "adsorbate Al (which had bonds to 3 C) to surface Cu, 2.64 Å"], "energy_from_the_same_zero_eV": -1.07}, {"binding": "Its Al is bonded to 3 Cu of the surface, in a hollow with no atom of the next layer beneath it.", "closest_bonds": ["adsorbate Al (which had bonds to 3 C) to surface Cu, 2.64 Å", "adsorbate Al (which had bonds to 3 C) to surface Cu, 2.64 Å"], "energy_from_the_same_zero_eV": -1.06}], "structure": {"about": "In Å, from the slab's nearest atom, with z along the outward normal.", "cell_ang": [[10.07, 0.0, 0.0], [-5.035, 8.721, 0.0], [0.0, 0.0, 27.0]], "adsorbate": ["Al 0.03 1.59 1.96", "C -0.02 -0.53 2.11", "H -0.01 -0.09 3.14", "H 0.85 -1.18 2.12", "H -0.93 -1.13 2.12", "C -1.65 2.26 2.77", "H -1.56 2.08 3.85", "H -2.57 1.77 2.43", "H -1.78 3.34 2.64", "C 1.71 2.21 2.79", "H 1.91 3.27 2.62", "H 1.59 2.07 3.87", "H 2.60 1.65 2.49"], "nearest_atoms_of_the_slab": ["Cu 0.00 0.00 0.00", "Cu 1.26 2.21 -0.25", "Cu -1.26 2.21 -0.23", "Cu 1.27 -2.19 -0.27", "Cu -1.28 -2.19 -0.27", "Cu -3.79 2.19 -0.26", "Cu 3.78 2.19 -0.25", "Cu -2.55 0.00 -0.26", "Cu 2.52 4.38 -0.25", "Cu 2.54 0.01 -0.26", "Cu -2.53 4.38 -0.25", "Cu 0.00 4.38 -0.24", "Cu -3.79 -2.17 -0.23", "Cu 3.78 -2.17 -0.24"]}}, "as_the_other_functionals_relaxed_it": {"rev-vdW-DF2": {"lattice_longer_by_percent": 1.3, "bond_from_its_Al_to_Cu_ang": 2.55}, "vdW-DF2": {"lattice_longer_by_percent": 5.4, "binding": "No atom of it is within bonding distance of the surface, and it has no ordinary hydrogen bond.", "distance_from_its_Al_to_Cu_ang": 3.53}}, "orbital_levels_from_the_vacuum_eV": {"about": "An empty level within 1.2 eV of the vacuum is left out.", "r²SCAN+rVV10": {"free_adsorbate": {"highest_filled": -6.51}}}, "runs_below": "They are those on the slab with its adsorbate, and any that ran out of memory. The references' had like inputs, and are left out with their warnings. The first steps were stopped after six on purpose, which the DFT code can call a failure.", "run_times": ["relaxations with a learned potential, and not DFT, 2 runs (77 atoms): 4 to 24 s each on one shared H100.", "anneals by molecular dynamics, and relaxations with a learned potential, and not DFT (77 atoms): 48 s on one shared H100.", "search for poses with the learned potential PET-MAD-S 1.6.0 and D3 (77 atoms): 897 s on 16 vCPUs (AMD EPYC).", "r²SCAN+rVV10 first steps from several poses in the DFT code, 3 runs (77 atoms): 304 to 623 s each on 8 vCPUs (AMD EPYC).", "r²SCAN+rVV10 relaxation, 4 runs (77 atoms): 64 to 632 s each on 8 vCPUs (AMD EPYC).", "r²SCAN+rVV10 single point, 4 runs (77 atoms): 167 to 423 s each on 16 vCPUs (AMD EPYC).", "rev-vdW-DF2 relaxation (77 atoms): 272 s on 8 vCPUs (AMD EPYC).", "rev-vdW-DF2 single point (77 atoms): 74 s on 16 vCPUs (AMD EPYC).", "vdW-DF2 relaxation (77 atoms): 308 s on 8 vCPUs (AMD EPYC).", "vdW-DF2 single point (77 atoms): 69 s on 16 vCPUs (AMD EPYC).", "run in the DFT code that needed more memory: 50 s on 8 vCPUs (AMD EPYC)."]}